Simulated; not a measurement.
{"formula": "Ca2InTaO6", "space_group": "P2_1/c", "property": "phonon spectrum", "method": {"name": "harmonic phonons by finite displacements in r²SCAN", "program": "The DFT code for the forces and phonopy 4.13 for the interpolation, with our own scripts for the force constants and sums", "known_error": "In our tests of r²SCAN on insulators without moments, the highest optical frequency at Γ, without any longitudinal shift, was typically 1.3% from the measured one (91 crystals) and the entropy at 298 K 1.2% (62), with nine in ten within about 6 and 4%, but one soft polar mode was 30% too low."}, "notes": ["The force constants are from frozen waves at 8 distinct wavevectors, on a superlattice that is at least 11 Å across.", "The LO–TO splitting is from Born charges and ε∞ found by perturbation theory with r²SCAN.", "The sums over the modes are given whether or not the crystal survives to each temperature, and leave out anharmonicity and thermal expansion.", "An instability between the calculated wavevectors could be missed, as could a weak one to a uniform strain.", "The Debye temperature is that of a Debye spectrum with the same mean frequency, and can lie far from the usual one, which rests on the sound waves.", "The dispersion's lines are in the reciprocal axes of the conventional cell, and run from Γ up to the wave that doubles the primitive cell. A point with * is interpolated, which is least sure for the lowest branches, and can make a real mode imaginary. At ζ = 0 the longitudinal modes have their shift for that direction.", "Wavevectors q are in the reciprocal axes of the conventional cell.", "The values leave out spin–orbit coupling.", "The remaining notes are on the crystal's structure and ground state.", "In a wide-gap oxide of Ti, V, Nb, Ta, Mo or W, the gap in r²SCAN is typically 0 to 15% below the measured edge of absorption, by our tests."], "structure": {"cell": {"a": 5.514, "b": 5.718, "c": 9.634, "beta": 124.73}, "sites": [["Ca", "4e", 0.2329, 0.0544, 0.7472], ["In", "2a", 0, 0, 0], ["Ta", "2d", 0.5, 0, 0.5], ["O", "4e", 0.157, 0.1898, 0.4488], ["O", "4e", 0.2549, 0.7126, 0.4404], ["O", "4e", 0.3667, 0.0405, 0.2611]], "relaxed_in": "r²SCAN", "starting_structure": "a calculated one from the Materials Project"}, "values": {"has_imaginary_modes": false, "highest_frequency_cm-1": 795, "optical_frequencies_at_gamma_cm-1": [86, 95, 118, 129, 130, 144, 148, 162, 163, 168, 180, 186, 188, 196, 197, 198, 202, 206, 218, 226, 228, 243, 251, 260, 262, 265, 271, 282, 291, 303, 313, 324, 329, 334, 344, 365, 375, 392, 400, 417, 439, 443, 446, 463, 474, 545, 548, 554, 559, 561, 563, 566, 583, 589, 709, 784, 795], "frequencies_at_zone_boundary_cm-1": {"q = (0, 0, 1/2)": [66, 66, 72, 72, 114, 114, 126, 126, 148, 148, 169, 169, 174, 174, 177, 177, 194, 194, 199, 199, 217, 217, 229, 229, 255, 255, 264, 264, 275, 275, 292, 292, 310, 310, 327, 327, 354, 354, 365, 365, 419, 419, 435, 435, 456, 456, 461, 461, 551, 551, 553, 553, 563, 563, 586, 586, 715, 715, 791, 791], "q = (1/2, 1/2, 1/2)": [79, 79, 88, 88, 111, 111, 123, 123, 129, 129, 144, 144, 159, 159, 181, 181, 189, 189, 205, 205, 207, 207, 236, 236, 252, 252, 259, 259, 290, 290, 301, 301, 314, 314, 352, 352, 371, 371, 382, 382, 394, 394, 408, 408, 466, 466, 477, 477, 554, 554, 557, 557, 565, 565, 579, 579, 714, 714, 783, 783], "q = (1/2, 0, 1/2)": [88, 88, 95, 95, 110, 110, 124, 124, 130, 130, 134, 134, 165, 165, 191, 191, 197, 197, 215, 215, 223, 223, 231, 231, 244, 244, 255, 255, 282, 282, 290, 290, 315, 315, 331, 331, 351, 351, 375, 375, 394, 394, 417, 417, 466, 466, 484, 484, 506, 506, 556, 556, 570, 570, 604, 604, 720, 720, 791, 791], "q = (0, 1/2, 1/2)": [89, 89, 100, 100, 105, 105, 125, 125, 125, 125, 141, 141, 189, 189, 190, 190, 200, 200, 212, 212, 213, 213, 236, 236, 259, 259, 263, 263, 275, 275, 288, 288, 319, 319, 324, 324, 347, 347, 373, 373, 400, 400, 430, 430, 446, 446, 479, 479, 502, 502, 521, 521, 600, 600, 614, 614, 725, 725, 791, 791], "q = (0, 1/2, 0)": [89, 89, 92, 92, 110, 110, 126, 126, 143, 143, 159, 159, 165, 165, 173, 173, 185, 185, 206, 206, 219, 219, 238, 238, 257, 257, 272, 272, 274, 274, 305, 305, 318, 318, 330, 330, 342, 342, 376, 376, 408, 408, 419, 419, 452, 452, 475, 475, 520, 520, 552, 552, 565, 565, 613, 613, 724, 724, 789, 789], "q = (1/2, 0, 0)": [94, 96, 101, 102, 102, 108, 113, 116, 120, 125, 138, 151, 168, 176, 181, 189, 200, 200, 201, 207, 225, 228, 231, 236, 243, 248, 253, 266, 268, 277, 279, 303, 316, 318, 329, 334, 348, 350, 357, 369, 385, 392, 423, 431, 451, 466, 491, 494, 501, 503, 511, 518, 596, 597, 601, 620, 720, 724, 792, 793], "q = (1/2, 1/2, 0)": [100, 100, 101, 101, 112, 112, 121, 121, 126, 126, 136, 136, 155, 155, 175, 175, 189, 189, 206, 206, 213, 213, 233, 233, 258, 258, 271, 271, 293, 293, 308, 308, 326, 326, 335, 335, 362, 362, 378, 378, 400, 400, 404, 404, 468, 468, 472, 472, 524, 524, 560, 560, 574, 574, 592, 592, 717, 717, 785, 785]}, "dispersion_cm-1": {"(ζ, 0, 0)": {"ζ = 0": [0, 0, 0, 86, 98, 118, 129, 130, 147, 148, 162, 163, 168, 180, 186, 190, 197, 197, 198, 206, 218, 226, 228, 238, 243, 251, 262, 265, 271, 278, 282, 292, 303, 313, 324, 330, 334, 359, 375, 392, 400, 417, 439, 443, 446, 463, 474, 477, 548, 548, 554, 559, 561, 563, 568, 583, 709, 729, 784, 794], "ζ = 1/4*": [62, 69, 90, 103, 108, 115, 118, 121, 140, 141, 144, 147, 162, 176, 178, 188, 188, 196, 206, 211, 217, 223, 234, 248, 254, 255, 260, 264, 268, 275, 288, 296, 300, 316, 323, 329, 355, 357, 365, 379, 395, 402, 423, 430, 459, 468, 478, 486, 514, 521, 534, 538, 579, 582, 590, 602, 719, 728, 785, 795], "ζ = 1/2": [94, 96, 101, 102, 102, 108, 113, 116, 120, 125, 138, 151, 168, 176, 181, 189, 200, 200, 201, 207, 225, 228, 231, 236, 243, 248, 253, 266, 268, 277, 279, 303, 316, 318, 329, 334, 348, 350, 357, 369, 385, 392, 423, 431, 451, 466, 491, 494, 501, 503, 511, 518, 596, 597, 601, 620, 720, 724, 792, 793]}, "(0, ζ, 0)": {"ζ = 0": [0, 0, 0, 86, 95, 118, 130, 133, 144, 148, 162, 163, 168, 186, 187, 188, 196, 197, 199, 202, 206, 218, 226, 233, 243, 251, 260, 262, 265, 271, 291, 301, 313, 324, 329, 333, 344, 365, 375, 384, 392, 417, 433, 439, 443, 446, 474, 474, 545, 548, 559, 560, 563, 566, 580, 589, 709, 730, 784, 794], "ζ = 1/4*": [52, 54, 94, 98, 103, 112, 129, 129, 141, 141, 153, 156, 168, 169, 176, 183, 186, 197, 204, 208, 212, 219, 229, 240, 251, 253, 261, 268, 274, 279, 296, 305, 309, 322, 330, 332, 354, 356, 356, 384, 398, 413, 426, 433, 447, 448, 474, 476, 529, 537, 548, 554, 562, 566, 604, 604, 714, 728, 784, 794], "ζ = 1/2": [89, 89, 92, 92, 110, 110, 126, 126, 143, 143, 159, 159, 165, 165, 173, 173, 185, 185, 206, 206, 219, 219, 238, 238, 257, 257, 272, 272, 274, 274, 305, 305, 318, 318, 330, 330, 342, 342, 376, 376, 408, 408, 419, 419, 452, 452, 475, 475, 520, 520, 552, 552, 565, 565, 613, 613, 724, 724, 789, 789]}, "(0, 0, ζ)": {"ζ = 0": [0, 0, 0, 86, 102, 118, 129, 133, 148, 162, 163, 163, 168, 180, 186, 188, 197, 198, 202, 206, 218, 226, 228, 233, 251, 255, 262, 263, 265, 271, 282, 293, 303, 313, 324, 334, 341, 364, 375, 392, 400, 416, 439, 443, 446, 448, 463, 474, 548, 548, 554, 559, 561, 563, 583, 587, 709, 722, 784, 794], "ζ = 1/4*": [36, 39, 68, 83, 94, 117, 128, 134, 137, 161, 164, 169, 177, 181, 186, 186, 188, 189, 198, 202, 214, 223, 226, 245, 251, 253, 258, 267, 268, 276, 289, 289, 302, 317, 320, 337, 340, 360, 371, 377, 411, 416, 440, 440, 447, 453, 461, 470, 548, 549, 553, 557, 563, 563, 583, 587, 711, 719, 786, 794], "ζ = 1/2": [66, 66, 72, 72, 114, 114, 126, 126, 148, 148, 169, 169, 174, 174, 177, 177, 194, 194, 199, 199, 217, 217, 229, 229, 255, 255, 264, 264, 275, 275, 292, 292, 310, 310, 327, 327, 354, 354, 365, 365, 419, 419, 435, 435, 456, 456, 461, 461, 551, 551, 553, 553, 563, 563, 586, 586, 715, 715, 791, 791]}}, "density_of_states": {"bin_width_cm-1": 40, "percent_of_modes": [0, 2, 9, 10, 9, 9, 9, 8, 6, 6, 5, 6, 2, 5, 5, 2, 0, 2, 2, 3]}, "mean_frequency_cm-1": 329, "mean_frequency_by_element_cm-1": {"Ca": 211, "In": 183, "Ta": 180, "O": 417}, "debye_temperature_of_the_mean_frequency_K": 631, "widest_gap_cm-1": 89, "branch_groups": [{"branches": 48, "range_cm-1": [0, 494], "kinetic_energy_percent": {"O": 51, "Ca": 25, "In": 12, "Ta": 12}}, {"branches": 8, "range_cm-1": [501, 620], "kinetic_energy_percent": {"O": 98}}, {"branches": 2, "range_cm-1": [709, 733], "kinetic_energy_percent": {"O": 95}}, {"branches": 2, "range_cm-1": [783, 795], "kinetic_energy_percent": {"O": 99}}], "zero_point_energy_meV_per_atom": 61.2, "vibrational_free_energy_meV_per_atom": {"50 K": 61, "100 K": 59, "200 K": 50, "298 K": 32, "600 K": -58, "1000 K": -235}, "vibrational_entropy_J_per_K_mol_atoms": {"50 K": 1.1, "100 K": 4.9, "200 K": 13.5, "298 K": 20.7, "600 K": 36.0, "1000 K": 48.2}, "isochoric_heat_capacity_J_per_K_mol_atoms": {"50 K": 2.9, "100 K": 8.6, "200 K": 16.1, "298 K": 19.8, "600 K": 23.4, "1000 K": 24.3}, "isochoric_specific_heat_at_298_K_J_per_g_K": 0.42, "mean_on_site_force_constant_N_per_m": {"Ca": 123, "In": 280, "Ta": 495, "O": 194}, "rms_displacement_along_one_axis_at_298_K_Å": {"Ca": 0.084, "In": 0.06, "Ta": 0.056, "O": 0.083}, "rms_displacement_along_one_axis_at_0_K_Å": {"Ca": 0.049, "In": 0.031, "Ta": 0.027, "O": 0.057}, "rms_displacement_by_axis_at_298_K_Å": {"Ca": {"a": 0.083, "b": 0.079, "c": 0.089}, "In": {"a": 0.062, "b": 0.059, "c": 0.06}, "Ta": {"a": 0.056, "b": 0.055, "c": 0.056}, "O": {"a": 0.082, "b": 0.082, "c": 0.085}}}, "ground_state": {"method": "r²SCAN", "program": "dft", "energy_above_hull_meV_per_atom": 0, "magnetic_order": "none"}, "notes_on_the_results": {"notes": ["The optical frequencies at Γ are without the shift of the longitudinal modes, which takes none above the highest.", "The zone's boundary is listed only where a wave doubles the cell. The softest mode there has 43% of its kinetic energy on Ta, 24% on In, 19% on O and 13% on Ca, and moves the atoms mostly along a."]}, "run_times": {"this_property": ["r²SCAN single point, 37 runs (20 atoms, 32 k-points): 14 to 24 s each on 4 vCPUs (AMD EPYC), summing to 12 min.", "r²SCAN single point, 108 runs (40 atoms, 16 k-points): 8 to 15 s each on 16 vCPUs (AMD EPYC), summing to 22 min.", "r²SCAN DFPT permittivity and Born charges with their ground state (20 atoms, 36 k-points, further k-points of its own for the field's response): 21 s on 16 vCPUs (AMD EPYC).", "phonopy, phonon spectrum and thermal properties from given force constants (20 atoms): 12 s on 4 vCPUs (Intel Xeon).", "phonopy, phonon density of states from given force constants (20 atoms): 5 s on 4 vCPUs (Intel Xeon).", "phonopy, phonon dispersion from given force constants (20 atoms): 1 s on 4 vCPUs (Intel Xeon).", "Together these used 6.8 vCPU-hours."]}}